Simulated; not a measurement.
{"formula": "V3Rh", "space_group": "Pm-3n", "property": "orbital make-up of the electronic states", "method": {"name": "r²SCAN, with Löwdin's projections of the states", "program": "our DFT code", "known_error": "In our tests on 61 crystals, our DFT code and VASP agreed within 0.05 eV on a centre and 1 point on a share nine times in ten, but another choice of orbitals often changes a share by 10 to 60% of itself, and typically moves a centre by 0.1 eV, or by 0.3 for an early metal's d and 0.7 for a metal's p."}, "notes": ["Our DFT code projects the states on free atoms' orbitals, made orthogonal by Löwdin's method, and our own script averages over energy, so counts and shares are approximate.", "A shell's centre is the mean energy of the middle 80% of its filled states, over all its element's atoms, and its marks are the means around their 10% and 90% points. Its count includes its share of the bonds, so a formally empty shell has one too.", "Energies are from the Fermi level, and states are counted down to −12 eV, or −17 for V 3d. A shell may have gaps between its marks, so its centre is a mean and needn't be a level. Weight in a distant band can pull a mark far out, and the centre too.", "Densities of states are of both spins, and are converged to about 5%, except beside narrow peaks and in dips. Those at the Fermi level are averaged over about 0.1 eV, so beside a steep edge they take in its tail.", "The rest of the states lies in shells that aren't named, such as most elements' outer s, or in no orbital, as between the atoms. Most metals' empty p shells aren't projected on, so their neighbours' counts and shares take in part of that weight."], "values": {"filled_shells": {"V 3d": {"electrons_per_atom": 3.9, "centre_eV": -1.86, "lower_mark_eV": -4.3, "upper_mark_eV": -0.5}, "Rh 4d": {"electrons_per_atom": 8.2, "centre_eV": -3.81, "lower_mark_eV": -4.7, "upper_mark_eV": -2.0}}, "states_at_the_fermi_level_per_eV_per_atom": 0.5, "mean_states_per_eV_per_atom_in_ranges_from_the_fermi_level": {"−1.5 to 0 eV": 1.19, "−0.3 to 0 eV": 0.53, "0 to 0.3 eV": 1.02, "0 to 1.5 eV": 1.14}, "shares_at_the_fermi_level_percent": {"V 3d": 79, "Rh 4d": 11, "the rest": 10}, "states_at_the_fermi_level_per_eV_per_atom_of_its_element": {"V 3d": 0.53, "Rh 4d": 0.23}}, "structure": {"cell": {"a": 4.747}, "sites": [["V", "6c", 0.25, 0, 0.5], ["Rh", "2a", 0, 0, 0]], "relaxed_in": "r²SCAN", "starting_structure": "a measured one from the Crystallography Open Database"}, "ground_state": {"method": "r²SCAN", "program": "our DFT code", "energy_above_hull_meV_per_atom": 0, "magnetic_order": "none"}, "notes_on_the_results": {"notes": ["Within 1.5 eV of the Fermi level the density of states, per eV and atom and averaged over about 0.1 eV, is highest (2.41) at the lower end of that range. Within 1.5 eV of the Fermi level it is lowest (0.46) at −0.10 eV."]}, "run_times": {"this_property": ["Our DFT code, r²SCAN single point with density of states (8 atoms, 8×8×8 k-mesh, 14×14×14 k-mesh for the density of states): 14 s on 4 vCPUs (AMD EPYC)."]}}